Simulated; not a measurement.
{"formula": "SiP", "space_group": "Cmc2_1", "property": "point defect", "of": {"defect": "As on P's site", "site": ["P", "4a", 0, 0.0004, 0.6401]}, "method": {"name": "HSE06 supercell at one k-point, with the atoms held where r²SCAN+rVV10 left them after a search in PBEsol, and corrected for its size", "program": "VASP 6.6.1, with our DFT code for the band gap and the permittivities, and pydefect 0.10.1 for the correction"}, "notes": ["VASP then ran HSE06 on one of the defect's structures and on the perfect cell, with the atoms held. Those are the states that were stable in r²SCAN or might become so, and the hybrid hasn't tested any other charge. The valence-band top is the perfect cell's highest level, moved by r²SCAN's step from its k-point to the true top, and the gap of 1.9 eV is HSE06's by our DFT code.", "An electron that might trap itself beside it wasn't sought. Only the nearest neighbours are listed, so longer bonds may be left out.", "The remaining notes are on the crystal's structure and ground state.", "The gap in r²SCAN+rVV10 is typically 20 to 30% too narrow, by our tests."], "structure": {"cell": {"a": 3.518, "b": 20.508, "c": 13.829}, "sites": [["Si", "4a", 0, 0.0599, 0], ["Si", "4a", 0, 0.1707, 0.0416], ["Si", "4a", 0, 0.202, 0.6129], ["Si", "4a", 0, 0.205, 0.4438], ["Si", "4a", 0, 0.4326, 0.9288], ["Si", "4a", 0, 0.4356, 0.0981], ["P", "4a", 0, 0.0004, 0.6401], ["P", "4a", 0, 0.1138, 0.3521], ["P", "4a", 0, 0.2311, 0.9018], ["P", "4a", 0, 0.3106, 0.6423], ["P", "4a", 0, 0.3444, 0.1897], ["P", "4a", 0, 0.4589, 0.3993]], "relaxed_in": "r²SCAN+rVV10", "starting_structure": "a measured one from the Crystallography Open Database"}, "values": {"host_band_gap_eV": 1.87, "stable_charges": [0], "transition_levels": []}, "ground_state": {"method": "r²SCAN+rVV10", "program": "our DFT code", "energy_above_hull_meV_per_atom": 0, "magnetic_order": "none"}, "notes_on_the_results": {"notes": ["Charges from +2 to −2 were calculated, in a supercell of 72 atoms whose images lie 10.6 Å apart. There, at one mean-value k-point, away from Γ, VASP relaxed 15 defect structures with PBEsol, and then, with r²SCAN+rVV10, the best at each charge that the defect held. A relaxation stops, often at its first step in the second functional, once it is predicted to gain under 4 meV more in the first or 8 meV in the second, and that gain is counted. One that runs out of steps may have up to 50 meV left. The size correction (after Kumagai and Oba) uses a static permittivity of 6.8 to 10.8 by axis. Of three sites it is on the one that is lowest at a charge of 0, by 0.03 and 0.04 eV in PBEsol. Its other charges were started only there, and on another site its levels may differ. Of the six sites that P has, only three were calculated.", "The defect is neutral at every Fermi level, with no level found in the gap. No positive state was found to be stable in the gap. No negative state was found to be stable in the gap.", "Counting from the valence-band top, the study from r²SCAN+rVV10's energies, in the same gap, has no level in the gap.", "At a charge of 0, it has 3 Si at 2.36 to 2.41 Å, where P had 3 Si at 2.27 to 2.30 Å."], "on_the_method": {"known_error": "This sort of defect wasn't checked systematically, but donors' levels deeper than 0.1 eV were 0.3 eV from measured ones on average, and anion vacancies' 0.5 eV."}}, "run_times": {"this_property": ["Our DFT code, r²SCAN single point (24 atoms, 20 k-points): 20 s on 4 vCPUs (AMD EPYC).", "Our DFT code, r²SCAN single point (24 atoms, 135 k-points): 18 s on 16 vCPUs (AMD EPYC).", "Our DFT code, r²SCAN single point with band energies, 3 runs (24 atoms, 20 k-points): from 9 s (bands at 15 k-points) to 26 s (bands at 67 k-points) on 16 vCPUs (AMD EPYC), summing to 50 s.", "Our DFT code, HSE06 single point with band energies (24 atoms, 40 k-points, bands at 5 k-points): 3.5 min on 32 vCPUs (AMD EPYC).", "Our DFT code, r²SCAN single point with band energies (24 atoms, 81 k-points, bands at 4 k-points): 11 s on 16 vCPUs (AMD EPYC).", "Our DFT code, r²SCAN DFPT Γ-point phonons, permittivity and Born charges with their ground state (24 atoms, 40 k-points, further k-points of its own for the field's response): 2.0 min on 16 vCPUs (AMD EPYC).", "pydefect, finite-size charge corrections, 11 runs: 2 s each on 4 vCPUs (AMD EPYC), summing to 22 s.", "Its runs, timed or not, include those on the perfect crystal, and the semilocal search for the defect's structures."]}}